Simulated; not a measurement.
{"formula": "Sr2ZnGe2Si", "space_group": "P6_3/mmc", "property": "electric field gradients and quadrupole couplings", "method": {"name": "r²SCAN", "program": "dft", "known_error": "In our tests on 74 crystals, 83 quadrupole couplings of various elements lay typically 10% from the measured ones, and within 25% four times in five, though small ones can be far off."}, "notes": ["The gradients are for atoms at rest. Vzz is the tensor's principal value of largest size. A coupling is the size of eQVzz/h, for the isotope's tabulated quadrupole moment Q (Stone, IAEA, INDC(NDS)-0833, 2021)."], "caution": "Some of these results are doubtful; see the notes after them.", "values": {"sites": {"Sr": {"Vzz_1e21_V_per_m2": 0.77, "asymmetry": 0.0, "isotope": "87Sr", "quadrupole_coupling_size_MHz": 5.72, "highest_NQR_line_MHz": 0.953}, "Zn": {"Vzz_1e21_V_per_m2": 12.4, "asymmetry": 0.0, "Vzz_axis": "along c", "isotope": "67Zn", "quadrupole_coupling_size_MHz": 36.6, "highest_NQR_line_MHz": 11.0}, "Ge": {"Vzz_1e21_V_per_m2": -7.0, "asymmetry": 0.0, "isotope": "73Ge", "quadrupole_coupling_size_MHz": 33.2, "highest_NQR_line_MHz": 5.53}, "Si": {"Vzz_1e21_V_per_m2": 0.05, "asymmetry": 0.0}}}, "structure": {"cell": {"a": 4.223, "c": 19.03}, "sites": [["Sr", "4e", 0, 0, 0.132], ["Zn", "2c", "1/3", "2/3", 0.25], ["Ge", "4f", "1/3", "2/3", 0.0251], ["Si", "2d", "1/3", "2/3", 0.75]], "relaxed_in": "r²SCAN", "starting_structure": "a calculated one, made by putting other elements into a structure from the Materials Project or the Crystallography Open Database and relaxing it with the learned potential PET-OMat"}, "ground_state": {"method": "r²SCAN", "program": "dft", "energy_above_hull_meV_per_atom": 21, "magnetic_order": "none"}, "notes_on_the_results": {"notes": ["At Sr, Ge and Si, a coarser mesh of k-points may change the gradient by up to a quarter, or by 0.04 × 10²¹ V/m² where it is small.", "The remaining notes are on the crystal's structure and ground state.", "The ground state's bands, in r²SCAN, touch or overlap only slightly, and that functional can close a real gap."]}, "run_times": {"this_property": ["r²SCAN single point with electric field gradients (12 atoms, 900 k-points): 10 s on 16 vCPUs (AMD EPYC).", "r²SCAN single point with electric field gradients (12 atoms, 432 k-points): 18 s on 4 vCPUs (AMD EPYC).", "Together these used 3.9 vCPU-minutes."]}}